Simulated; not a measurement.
{"formula": "K3InSe3", "space_group": "C2/m", "property": "relaxed structure and formation energy", "method": {"name": "r²SCAN+rVV10", "program": "dft"}, "notes": ["A learned potential took the relaxation's first steps, and DFT finished it. No distortion of lower symmetry was looked for, except any that an order of spins or orbitals brings, so the crystal may be unstable against one.", "The hull is built from a list of measured and predicted phases of these elements, in the same method. Most of those were relaxed by a learned potential and then loosely by DFT, which in a few left the potential's cell as it was.", "A label such as K1 counts that element's sites, in the structure's order.", "The formation energy is relative to bcc K, fcc In and trigonal Se.", "The gap in r²SCAN+rVV10 is typically 20 to 30% too narrow, by our tests."], "values": {"formation_energy_eV_per_atom": -1.238, "energy_above_hull_meV_per_atom": 6, "cohesive_energy_eV_per_atom": 3.17, "band_gap_eV": 2.38, "gap_is_direct": false, "least_direct_gap_eV": 2.48, "density_g_per_cm3": 3.3, "volume_Å3_per_atom": 33.7, "magnetic_order": "none", "dimensions_of_bonding": 3, "is_polar": false, "nearest_neighbours_Å": {"In–Se": 2.53, "K–Se": 3.1}, "neighbours": {"K1": "6 Se (2 at 3.21, 2 at 3.40 and 2 at 3.50 Å) [KSe₆ octahedron, angles 75 to 101°]", "K2": "6 Se (2 at 3.35, 2 at 3.41 and 2 at 3.78 Å) and 2 In at 3.73 Å", "K3": "5 Se (1 at 3.10, 2 at 3.38 and 2 at 3.52 Å) and 1 K at 3.15 Å", "In": "4 Se (2 at 2.53, 1 at 2.64 and 1 at 2.66 Å) [InSe₄ tetrahedron, angles 93 to 116°]", "Se1": "2 In at 2.64 and 2.66 Å (87° apart) and 5 K (1 at 3.10, 2 at 3.40 and 2 at 3.78 Å)", "Se2": "1 In at 2.53 Å and 6 K at 3.21 to 3.52 Å"}, "shortest_distances_of_other_pairs_Å": {"In–In": 3.66}, "lowest_mixture_of_other_formulas": [{"formula": "K12In2Se9", "space_group": "P2_1/c", "share_of_atoms": 0.657, "formation_energy_eV_per_atom": -1.29, "structure_is_from": "the Materials Project"}, {"formula": "KInSe2", "space_group": "I4/mcm", "share_of_atoms": 0.343, "formation_energy_eV_per_atom": -1.109, "structure_is_by_analogy": true}], "energy_above_that_mixture_meV_per_atom": -10}, "structure": {"cell": {"a": 8.976, "b": 13.615, "c": 7.837, "beta": 99.82}, "sites": [["K", "4g", 0, 0.175, 0], ["K", "4h", 0, 0.2389, 0.5], ["K", "4i", 0.396, 0, 0.1429], ["In", "4i", 0.1815, 0, 0.6475], ["Se", "4i", 0.1053, 0, 0.3068], ["Se", "8j", 0.1933, 0.3449, 0.22]], "relaxed_in": "r²SCAN+rVV10", "before_relaxation": {"source": "a calculated one from the Open Quantum Materials Database", "space_group": "C2/m", "cell": {"a": 9.088, "b": 13.958, "c": 8.004, "beta": 100.07}, "sites": [["K", "4g", 0, 0.1766, 0], ["K", "4h", 0, 0.2394, 0.5], ["K", "4i", 0.3939, 0, 0.1442], ["In", "4i", 0.1818, 0, 0.6462], ["Se", "4i", 0.1044, 0, 0.3082], ["Se", "8j", 0.1916, 0.347, 0.2216]]}}, "notes_on_the_results": {"notes": ["Through its 4 Se, In shares an edge with 1 In. That count leaves out K.", "The crystal lies 6 meV per atom above another structure of this formula, one built by analogy with a form of Cs₃InO₃, in space group P2_1/c. That structure has a formation energy of −1.244 eV per atom and 33.4 Å³ per atom, and is listed with 28 atoms in its primitive cell. On its own mesh of k-points, that structure's gap is 2.5 eV in r²SCAN+rVV10.", "The KInSe₂ in the mixture lies 14 meV per atom below a measured form, which is in space group C2/c (COD 1526917).", "No moments survive from a start with parallel spins.", "The band gap is indirect, from the zone-boundary point k = (0, 1, 0) to Γ. The least direct gap lies at Γ. Here k is in the reciprocal axes of the conventional cell."], "on_the_method": {"known_error": "On compounds with a large volume per atom in our tests, it missed measured formation enthalpies by 0.06 eV per atom and volumes by 1.7% on average. Its competing phases and elements may have used any of our builds. Put on one zero, their energies agreed within 0.13 meV per atom in nine of ten, but about one magnetic run in fifty ended in another state."}}, "run_times": {"relaxation_and_ground_state": ["The learned potential PET-MAD, first guess at the structure, which DFT may not use (14 atoms): 13 s on 4 vCPUs (AMD EPYC).", "r²SCAN+rVV10 single point, 2 runs (14 atoms): 16 s (96 k-points) and 18 s (3×3×3 k-mesh, spin-polarised) on 16 vCPUs (Intel Xeon).", "r²SCAN+rVV10 relaxation (14 atoms, 3×3×3 k-mesh, 5 steps): 12 s on 16 vCPUs (Intel Xeon).", "r²SCAN+rVV10 single point with band energies, 2 runs (14 atoms, 3×3×3 k-mesh): 8 s (bands at 21 k-points) and 17 s (bands at 68 k-points) on 16 vCPUs (Intel Xeon).", "Together these used 20 vCPU-minutes."]}}